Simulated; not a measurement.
{"formula": "ZrSnSb", "space_group": "Fddd", "property": "relaxed structure and formation energy", "method": {"name": "r²SCAN", "program": "dft", "known_error": "On compounds other than oxides and halides in our tests, it missed measured formation enthalpies by 0.06 eV per atom and volumes by 1.6% on average. Its competing phases and elements may have used any of our builds. Put on one zero, their energies agreed within 0.13 meV per atom in nine of ten, but about one magnetic run in fifty ended in another state."}, "notes": ["A learned potential took the relaxation's first steps, and DFT finished it. No distortion of lower symmetry was looked for, except any that an order of spins or orbitals brings, so the crystal may be unstable against one.", "The values with spin–orbit coupling rest on a further run, with no atom moved. All the others leave it out.", "The hull is built from a list of measured and predicted phases of these elements, in the same method. Most of those were relaxed by a learned potential and then loosely by DFT, which in a few left the potential's cell as it was.", "In our tests the cohesive energies of 22 transition metals missed by 0.4 eV per atom on average, and a compound carries its elements' errors in proportion.", "The states at the Fermi level are averaged over about 0.1 eV.", "The formation energy is relative to ω-Zr (lower in r²SCAN than its usual form), grey Sn and rhombohedral Sb.", "r²SCAN puts grey tin, the reference for Sn, about 0.1 eV per atom too far below white tin, the metal (against the real difference in Mehl et al., arXiv:2010.07168). So a metal's formation energy can be about 0.1 eV too high for each Sn atom, as our fit to measured intermetallics also finds, with a wide scatter. That changes its energy above the hull only where elemental Sn is a competing phase."], "values": {"formation_energy_eV_per_atom": -0.428, "energy_above_hull_meV_per_atom": 120, "cohesive_energy_eV_per_atom": 4.26, "band_gap_eV": 0.0, "states_at_fermi_level_per_eV_per_atom": 0.48, "unenhanced_sommerfeld_coefficient_mJ_per_K2_per_mol_of_atoms": 1.12, "density_g_per_cm3": 7.41, "volume_Å3_per_atom": 24.78, "magnetic_order": "none", "formation_energy_with_spin_orbit_eV_per_atom": -0.428, "band_gap_with_spin_orbit_eV": 0.0, "states_at_fermi_level_with_spin_orbit_per_eV_per_atom": 0.48, "dimensions_of_bonding": 3, "is_polar": false, "nearest_neighbours_Å": {"Sb–Sb": 2.96, "Zr–Zr": 2.97, "Zr–Sn": 3.0}, "neighbours": {"Zr": "2 Zr at 2.97 Å, 4 Sn (2 at 3.00 and 2 at 3.09 Å) and 4 Sb (2 at 3.01 and 2 at 3.14 Å)", "Sn": "4 Zr (2 at 3.00 and 2 at 3.09 Å), 3 Sn (2 at 3.28 and 1 at 3.54 Å) and 6 Sb (4 at 3.65 and 2 at 3.75 Å)", "Sb": "1 Sb at 2.96 Å, 4 Zr (2 at 3.01 and 2 at 3.14 Å) and 6 Sn (4 at 3.65 and 2 at 3.75 Å) [2 more Sb at 3.63 Å]"}, "lowest_mixture_of_other_formulas": [{"formula": "Zr2SnSb3", "space_group": "Pmc2_1", "share_of_atoms": 0.667, "formation_energy_eV_per_atom": -0.606, "structure_is_from": "our own calculations"}, {"formula": "ZrSn2", "space_group": "Fddd", "share_of_atoms": 0.333, "formation_energy_eV_per_atom": -0.434, "structure_is_from": "the Materials Project"}], "energy_above_that_mixture_meV_per_atom": 120}, "structure": {"origin_choice": 2, "cell": {"a": 5.65, "b": 10.434, "c": 20.175}, "sites": [["Zr", "16g", 0.125, 0.125, 0.2503], ["Sn", "16f", 0.125, 0.2947, 0.125], ["Sb", "16g", 0.125, 0.125, 0.5516]], "relaxed_in": "r²SCAN", "before_relaxation": {"source": "a calculated one from the Alexandria database", "space_group": "Fddd", "origin_choice": 2, "cell": {"a": 5.687, "b": 10.404, "c": 20.229}, "sites": [["Zr", "16g", 0.125, 0.125, 0.2504], ["Sn", "16f", 0.125, 0.2956, 0.125], ["Sb", "16g", 0.125, 0.125, 0.551]]}}, "notes_on_the_results": {"notes": ["Another structure of this formula, one built by analogy with a form of ZrGeSb, in space group P4/nmm, lies 118 meV per atom below the crystal. That structure has a formation energy of −0.546 eV per atom and 24.0 Å³ per atom, and is listed with 6 atoms in its primitive cell. On its own mesh of k-points, that structure's gap is zero in r²SCAN.", "The relaxed crystal is itself among the listed phases, one built by analogy.", "No lower state came from starting with parallel or opposed spins."]}, "run_times": {"relaxation_and_ground_state": ["The learned potential PET-MAD, first guess at the structure, which DFT may not use (12 atoms): 15 s on 4 vCPUs (Intel Xeon).", "r²SCAN single point, 7 runs (12 atoms): from 23 s (120 k-points, light settings) to 72 s (120 k-points, spin-polarised, light settings) on 4 vCPUs (Intel Xeon), summing to 5.5 min.", "r²SCAN single point, 4 runs: from 10 s (12 atoms, 320 k-points) to 27 s (24 atoms, 60 k-points, spin-polarised, light settings) on 16 vCPUs (Intel Xeon), summing to 78 s.", "r²SCAN relaxation (12 atoms, 160 k-points, 5 steps): 18 s on 16 vCPUs (Intel Xeon).", "r²SCAN single point with band energies (12 atoms, 160 k-points, bands at 147 k-points): 24 s on 16 vCPUs (Intel Xeon).", "r²SCAN single point with density of states (12 atoms, 75 k-points, 600-point k-mesh for the density of states): 14 s on 16 vCPUs (Intel Xeon).", "r²SCAN+SOC single point with density of states (12 atoms, 75 k-points, 600-point k-mesh for the density of states): 55 s on 16 vCPUs (Intel Xeon).", "Together these used 73 vCPU-minutes."]}}